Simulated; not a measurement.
{"formula": "TiNi", "space_group": "Pm-3m", "property": "relaxed structure and ground state", "method": {"name": "LDA", "program": "dft", "in_general": "The crystal is relaxed with density functional theory in a plane-wave PAW code, using LDA, the local density approximation, with spin. DFT starts from a learned potential's guess (PET-MAD or PET-OMat) where that lies near the starting structure, and from the starting structure too where the guess goes far. A few collinear magnetic orders are tried wherever a moment survives, and the relaxation keeps the starting symmetry unless such an order lowers it. All this is at 0 K, for perfectly ordered crystals, without zero-point energy, spin–orbit coupling, a Hubbard U or long-range dispersion forces.", "caveats": ["Its PAW files were made for PBE, and in tests two programs' LDA formation energies typically differed by 0.01 eV per atom, and by 0.02 in oxides."]}, "structure": {"cell": {"a": 2.938}, "sites": [["Ti", "1a", 0, 0, 0], ["Ni", "1b", 0.5, 0.5, 0.5]], "relaxed_in": "LDA", "starting_structure": "a calculated one from the Materials Project", "before_relaxation": {"space_group": "Pm-3m", "cell": {"a": 2.988}, "sites": [["Ti", "1a", 0, 0, 0], ["Ni", "1b", 0.5, 0.5, 0.5]]}}, "values": {"volume_Å3_per_atom": 12.68, "density_g_per_cm3": 6.98, "formation_energy_eV_per_atom": -0.369, "band_gap_eV": 0.0, "magnetic_order": "none"}, "notes_on_the_results": {"notes": ["Relaxed TiNi: space group Pm-3m, 2 atoms in the primitive cell, 12.68 Å³ per atom, 6.98 g/cm³", "Neighbours: Ti has 8 Ni at 2.54 Å and 6 Ti at 2.94 Å. Ni has 8 Ti at 2.54 Å and 6 Ni at 2.94 Å.", "Formation energy: −0.369 eV per atom, from ω-Ti (space group P6/mmm; LDA puts this form 24 meV per atom lower than hcp Ti) and ferromagnetic fcc Ni (space group Fm-3m).", "Magnetism: no moments. No lower state came from starting with parallel or opposed spins.", "Band gap (LDA): none, so it is a metal. The density of states at the Fermi level, averaged over about 0.1 eV, is 1.34 per eV per atom."]}, "run_times": {"this_calculation": ["LDA single point, 12 runs: from 1 s (2 atoms, 2,000 k-points, light settings) to 17 s (4 atoms, 1,000 k-points, spin-polarised, light settings) on 4 vCPUs, summing to 69 s.", "LDA relaxation, 2 runs (2 atoms): 4 s (3,456 k-points, 4 steps) and 5 s (8,788 k-points, 3 steps) on 4 vCPUs (AMD EPYC).", "LDA single point with band energies (2 atoms, 13×13×13 k-mesh, bands at 288 k-points): 2 s on 4 vCPUs (AMD EPYC).", "Together these used 5.3 vCPU-minutes."]}}